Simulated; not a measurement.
{"formula": "Cs2CoO3", "space_group": "Cmce", "property": "altermagnetism and spin splitting", "method": {"name": "r²SCAN+U (U = 2.3 eV on Co)", "program": "dft", "known_error": "Its classing of a given order agreed with a second analysis for all 137 antiferromagnets in our tests, so it is as sure as the calculated order and structure."}, "notes": ["The remaining notes are on the crystal's structure and ground state.", "In our tests on oxides, the gap in r²SCAN with a U missed measured ones by 0.5 eV on average, and was about as often too wide as too narrow.", "r²SCAN+U can choose the wrong magnetic order, or give one to a crystal that really has none."], "caution": "Some of these results are doubtful; see the notes after them.", "structure": {"cell": {"a": 5.995, "b": 12.58, "c": 13.794}, "sites": [["Cs", "8f", 0, 0.0562, 0.1395], ["Cs", "8f", 0, 0.1377, 0.574], ["Co", "8f", 0, 0.2396, 0.3239], ["O", "8e", 0.25, 0.2659, 0.25], ["O", "8f", 0, 0.1044, 0.3563], ["O", "8f", 0, 0.1767, 0.9252]], "relaxed_in": "r²SCAN+U (U = 2.3 eV on Co)", "starting_structure": "a calculated one from the Materials Project"}, "values": {"is_altermagnet": false, "largest_spin_moment_within_a_sphere_μB": 2.84, "best_other_order_less_best_altermagnet_meV_per_magnetic_atom": -0.4}, "ground_state": {"method": "r²SCAN+U", "program": "dft", "energy_above_hull_meV_per_atom": 0, "magnetic_order": "antiferromagnetic"}, "notes_on_the_results": {"notes": ["In the calculated order, spins are opposed in all of the Co–Co pairs at 3.63 Å. The real crystal's pattern can be another.", "It isn't an altermagnet, since a translation takes one spin's atoms to the other's, which makes the two spins' bands the same at every k-point. Of the orders that were searched, the best altermagnet lies within 0.5 meV per Co of it, which is too close to rank. That compares the best order of each sort on the structure and k-points of the search's rougher runs, and so leaves out what each gains by relaxing."]}}